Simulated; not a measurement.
{"formula": "Ba2CuZnO4", "space_group": "P4/mmm", "property": "orbital make-up of the electronic states", "method": {"name": "r²SCAN+U (U = 3 eV on Cu), with Löwdin's projections of the states", "program": "our DFT code", "known_error": "In our tests on eleven compounds of Cr to Ni, VASP's U, which acts on other orbitals than our DFT code's, gave the d states 1 to 9 points more of the valence edge, in one made the lowest empty state another band's, and moved the d states' centre up by up to 0.4 eV and the anion's p down by up to 0.6 in the five where those were compared, while another choice of orbitals often changes a share by 10 to 60% of itself."}, "notes": ["Our DFT code projects the states on free atoms' orbitals, made orthogonal by Löwdin's method, and our own script averages over energy, so counts and shares are approximate.", "A shell's centre is the mean energy of the middle 80% of its filled states, over all its element's atoms, and its marks are the means around their 10% and 90% points. Its count includes its share of the bonds, so a formally empty shell has one too.", "What a shell has below the lowest energy that is counted, as in the 2s bands of N, O and F, is left out, so its count can be short.", "In our tests against measurement (in arXiv:1505.05245 and arXiv:2007.11150), r²SCAN put the d states of Zn and Cd 1.6 to 3.2 eV too high.", "Energies are from the valence-band top, and states are counted down to −12 eV, or −17 for Ba 5p and Zn 3d. A shell may have gaps between its marks, so its centre is a mean and needn't be a level. Weight in a distant band can pull a mark far out, and the centre too.", "The U lowers the filled states of the shell that it acts on and raises the empty ones, so these figures depend on its size.", "The shares of the highest filled and the lowest empty state are means over any states that are degenerate with them. Those within 0.3 eV can differ, since a flatter band nearby can outweigh that state.", "The rest of the states lies in shells that aren't named, such as most elements' outer s, or in no orbital, as between the atoms. Most metals' empty p shells aren't projected on, so their neighbours' counts and shares take in part of that weight.", "The empty d shell of Ba is projected on for the shares, and not for the counts.", "The d shell of Ba is wide enough to take in part of the neighbours' states, so its weight in the filled states can be too high.", "These states are calculated without spin–orbit coupling, which would split Ba 5p.", "The remaining notes are on the crystal's structure and ground state.", "In our tests on ten oxides and oxychlorides of divalent Cu, the gap in r²SCAN with a U missed measured ones by 0.4 eV on average, and was from 1.0 too narrow to 0.4 too wide.", "r²SCAN+U can choose the wrong magnetic order, or give one to a crystal that really has none."], "caution": "The crystal's structure or ground state is in some doubt; see the notes after the results.", "structure": {"cell": {"a": 3.897, "c": 9.233}, "sites": [["Ba", "2g", 0, 0, 0.2034], ["Cu", "1c", 0.5, 0.5, 0], ["Zn", "1d", 0.5, 0.5, 0.5], ["O", "2f", 0, 0.5, 0], ["O", "2h", 0.5, 0.5, 0.311]], "relaxed_in": "r²SCAN+U (U = 3 eV on Cu)", "starting_structure": "a calculated one from the Alexandria database"}, "values": {"filled_shells": {"Ba 5p": {"electrons_per_atom": 5.9, "centre_eV": -11.54, "lower_mark_eV": -12.0, "upper_mark_eV": -10.6}, "Cu 3d": {"electrons_per_atom": 9.2, "centre_eV": -3.85, "lower_mark_eV": -5.4, "upper_mark_eV": -1.6}, "Zn 3d": {"electrons_per_atom": 9.8, "centre_eV": -7.29, "lower_mark_eV": -7.5, "upper_mark_eV": -6.5}, "O 2p": {"electrons_per_atom": 5.3, "centre_eV": -2.59, "lower_mark_eV": -5.3, "upper_mark_eV": -1.1}}, "shares_within_0.3_eV_of_the_valence_band_top_percent": {"O 2p": 76, "Cu 3d": 19, "the rest": 4}, "shares_within_0.3_eV_of_the_conduction_band_bottom_percent": {"Cu 3d": 65, "O 2p": 18, "Ba 5d": 1, "the rest": 16}, "shares_of_the_highest_filled_state_percent": {"O 2p": 78, "Cu 3d": 19, "the rest": 3}, "shares_of_the_lowest_empty_state_percent": {"Cu 3d": 68, "O 2p": 13, "Ba 5d": 1, "the rest": 18}}, "ground_state": {"method": "r²SCAN+U", "program": "our DFT code", "energy_above_hull_meV_per_atom": 78, "magnetic_order": "antiferromagnetic"}, "notes_on_the_results": {"notes": ["The highest energy at which Ba 5p holds most of the states is −11.15 eV, and the next band begins 3.50 eV above that.", "The remaining notes are on the crystal's structure and ground state.", "The electrons with a U may settle in several states, and this is the lowest that a search found in this cell."]}, "run_times": {"this_property": ["Our DFT code, r²SCAN+U single point with density of states, 2 runs (16 atoms, 5×5×5 k-mesh, 11×11×11 k-mesh for the density of states, spin-polarised): 50 to 57 s each on 16 vCPUs (AMD EPYC).", "Of these, the runs added for the analysis of the shells (methods run: r²SCAN+U) used 13 vCPU-minutes.", "Of these, the runs added for the analysis of the band edges (methods run: r²SCAN+U) used 15 vCPU-minutes.", "A calculation may also rest on runs that weren't added for it."]}}